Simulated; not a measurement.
{"molecule": "AcOnBu", "what": "The cross section and rate for the ionisation of butyl acetate by electrons, with its polarisability, in the gas", "formula": "C6H12O2", "smiles": "CCCCOC(C)=O", "about": "Each species is calculated as one molecule in vacuum, in its lowest form found. Molecules are chosen to fill series, and some have never been made.", "series": ["The ions of esters, in the gas"], "method": {"structure": "The lowest form found of the neutral, a singlet, from starts that the learned potential OrbMol-v2 proposed. It was relaxed in ωB97X-D3(BJ), in PySCF.", "cross_section": "The binary-encounter-Bethe (BEB) model of Kim and Rudd (Phys. Rev. A 50, 3954), a formula with no fitted constant, on the binding and kinetic energies of Hartree–Fock orbitals from PySCF 2.15.1. Those are in def2-TZVP. The level with the largest share (98%) of the orbital that ωB97X-D3(BJ)'s ion lacks is moved to ωB97M-V's vertical ionisation energy, as is any that lies above that, and the others keep Hartree–Fock's energies, which are often too deep. The rates depend strongly on those levels, so they're rougher than the peak. It's the total over all the ions that a collision gives, but leaves out excitation followed by autoionisation. Orbitals of like energies are listed together.", "on_G₀W₀'s_levels": "The same sum, on ωB97X-D3(BJ)'s orbitals in that basis, with their binding energies from PySCF's G₀W₀ (density-fitted, by analytic continuation), and with no level moved. Each estimates a band of the photoelectron spectrum, without spin–orbit coupling, though beyond about 20 eV a real band often breaks up into satellites. Levels that DFT puts deeper than 40 eV only keep DFT's energies, and are marked so. A level's make-up is Löwdin's, in the free atoms' orbitals.", "dipole_and_polarisability": "ωB97M-V without its VV10 term, in PySCF, with all electrons in x2c-TZVPPall and diffuse functions. The polarisability is the electronic part alone, from the dipole in small static fields."}, "checks_against_measurements": ["On 13 measured peak cross sections of main-group molecules (etchants, CO2 and halides of Si, Ga, Ge and Sn), BEB on Hartree–Fock's levels is off by a mean of 1.54 Å² (20.6%), and it misses the limits that were set beforehand (20% in values, 50% in their differences, and 85% of those with the right sign). Its mean signed error is -9.8%, and its largest is 3.71 Å². Its differences between related molecules are 38% off, and 10 of the 11 that are clearly not zero have the right sign. On those 13, BEB on G₀W₀'s levels is off by 22.7%, and misses the limits too. On 7 more (alcohols, oxides of nitrogen and C2H2), which are too few to judge, the two are off by 12.5% and 20.6%, or 16.1% and 19.5% with a rough value for SiMe4.", "The rates, and the cross sections away from the peak, aren't checked.", "On 240 measured photoelectron bands up to 20 eV, of 50 small closed-shell molecules with no metal (matched in order), G₀W₀ is off by a mean of 0.24 eV (1.6%) and at most 1.0 eV, which passes the limit of 3% that was set beforehand. On 58 measured first bands of closed shells, many with heavy atoms, G₀W₀ is off by a mean of 0.15 eV (1.3%) and at most 0.5 eV, which passes the limit of 3% that was set beforehand. Radicals' aren't checked.", "On 16 measured polarisabilities (of hydrides, halides, three metallocenes and OsO4), ωB97M-V is off by a mean of 0.31 Å³ (3.6%), which passes the limit of 6% that was set beforehand, as do its trends. Its mean signed error is -2.2%, and its largest is 0.93 Å³. Its differences between related molecules are 11% off, and 23 of the 23 that are clearly not zero have the right sign."], "vertical_ionisation_energy_eV": {"ωB97M-V": 10.24, "PBE0-D3(BJ)": 10.04, "r²SCAN-D4": 9.7, "B2GP-PLYP-D3(BJ)": 10.33, "CCSD(T)": 10.38}, "Hartree–Fock_orbitals_[binding_eV,kinetic_eV,electrons]": [[12.1, 62.3, 2, "moved to the ionisation energy"], [12.3, 48.8, 2], [12.8, 29.4, 2], [12.9, 44.0, 2], [13.1, 35.9, 2], [13.8, 37.5, 2], [14.4, 38.7, 2], [14.9, 39.3, 4], [15.5, 29.9, 2], [16.1, 35.0, 2], [16.3, 28.2, 2], [17.1, 26.3, 2], [18.1, 46.8, 2], [18.4, 38.1, 2], [18.8, 51.4, 2], [21.0, 47.2, 2], [21.9, 38.1, 2], [23.8, 40.1, 2], [26.6, 38.1, 2], [27.9, 38.6, 2], [29.4, 36.8, 2], [36.9, 75.8, 2], [39.6, 67.3, 2], [306.5, 436.0, 12], [559.7, 794.4, 4]], "BEB_cross_section_Å²": {"12 eV": 0.143, "15 eV": 1.07, "20 eV": 4.34, "30 eV": 10.0, "50 eV": 15.3, "70 eV": 16.9, "100 eV": 16.9, "200 eV": 13.9, "500 eV": 8.34, "1000 eV": 5.1}, "its_peak": {"eV": 84, "Å²": 17.0}, "BEB_rate_coefficient_for_Maxwellian_electrons_m³_per_s": {"kT = 2 eV": {"value": 1.7e-16, "with_the_methods'_highest_and_lowest_ionisation_energies": [1.6e-16, 2e-16]}, "kT = 3 eV": {"value": 1.8e-15, "with_the_methods'_highest_and_lowest_ionisation_energies": [1.8e-15, 2e-15]}, "kT = 5 eV": {"value": 1.5e-14, "with_the_methods'_highest_and_lowest_ionisation_energies": [1.5e-14, 1.6e-14]}, "kT = 10 eV": {"value": 9.7e-14, "with_the_methods'_highest_and_lowest_ionisation_energies": [9.6e-14, 9.8e-14]}}, "on_G₀W₀'s_levels": {"G₀W₀_levels_[binding_eV,kinetic_eV,electrons,make-up]": [[10.6, 65.1, 2, "85% O 2p"], [11.2, 55.9, 2, "68% O 2p"], [12.1, 41.1, 2, "62% C 2p"], [12.2, 32.6, 2, "46% H 1s, 45% C 2p"], [12.4, 36.3, 2, "63% C 2p, 27% H 1s"], [13.0, 42.5, 2, "44% C 2p, 29% O 2p"], [13.4, 45.6, 2, "40% C 2p, 35% O 2p"], [13.9, 36.1, 4, "55% C 2p, 26% H 1s"], [14.6, 31.2, 2, "56% C 2p, 34% H 1s"], [14.9, 36.1, 2, "63% C 2p"], [15.3, 28.8, 2, "65% C 2p, 26% H 1s"], [16.0, 27.9, 2, "62% C 2p, 26% H 1s"], [16.2, 52.5, 2, "48% O 2p, 29% C 2p"], [16.8, 37.3, 2, "49% C 2p, 32% O 2p"], [16.9, 43.4, 2, "45% C 2p, 26% O 2p"], [18.9, 44.3, 2, "32% C 2p, 22% O 2p"], [19.8, 38.0, 2, "32% C 2p, 28% H 1s"], [21.3, 41.7, 2, "40% C 2s, 27% H 1s"], [23.5, 39.1, 2, "50% C 2s, 26% H 1s"], [24.5, 39.6, 2, "50% C 2s, 21% H 1s"], [25.7, 38.1, 2, "60% C 2s, 21% H 1s"], [31.2, 76.8, 2, "61% O 2s, 26% C 2p"], [33.7, 67.4, 2, "55% O 2s, 24% C 2s"], [280.4, 435.5, 12, "99% C 1s", "DFT's"], [523.2, 793.8, 4, "100% O 1s", "DFT's"]], "BEB_cross_section_Å²": {"12 eV": 0.158, "15 eV": 1.59, "20 eV": 5.57, "30 eV": 11.9, "50 eV": 17.6, "70 eV": 19.0, "100 eV": 18.9, "200 eV": 15.3, "500 eV": 9.16, "1000 eV": 5.59}, "its_peak": {"eV": 80, "Å²": 19.2}, "BEB_rate_coefficient_for_Maxwellian_electrons_m³_per_s": {"kT = 2 eV": 2.3e-16, "kT = 3 eV": 2.4e-15, "kT = 5 eV": 1.9e-14, "kT = 10 eV": 1.2e-13}, "agreement": "Its first level, at 10.59 eV, is 3% above ωB97M-V's vertical ionisation energy. Its peak is 12% above that on Hartree–Fock's levels, and its rate at kT = 3 eV is 33% above theirs."}, "in_ωB97M-V": {"dipole_moment_D": 2.14, "mean_polarisability_Å³": 12.5}, "atoms_in_ωB97X-D3(BJ)_Å": "C 0.000 0.000 0.000; C -1.293 -0.648 -0.491; C -1.547 -2.017 0.142; C -2.830 -2.680 -0.321; O -2.709 -2.958 -1.729; C -3.782 -3.531 -2.311; C -3.542 -3.764 -3.782; O -4.793 -3.808 -1.714; H 0.161 0.984 -0.468; H -0.017 0.147 1.093; H 0.874 -0.630 -0.236; H -1.263 -0.758 -1.588; H -2.150 0.014 -0.272; H -0.698 -2.691 -0.066; H -1.602 -1.915 1.240; H -3.017 -3.626 0.212; H -3.706 -2.031 -0.161; H -4.415 -4.259 -4.224; H -3.363 -2.801 -4.285; H -2.643 -4.382 -3.922", "run_times": ["ωB97X-D3(BJ) relaxations of a neutral species, with its vibrations, and its single points in four functionals and with spin–orbit coupling, and its ions at that structure, its Hartree–Fock orbitals and its dipole in small fields, in PySCF (20 atoms): 898 s on 8 vCPUs (AMD EPYC).", "ωB97X-D3(BJ) single points of a neutral and its cation, with the neutral's Hartree–Fock orbitals and G0W0 levels, in PySCF (20 atoms): 91 s on 8 vCPUs (Intel Xeon)."]}